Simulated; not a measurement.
{"formula": "C4H14CdCl2N2O5S", "space_group": "P2_1", "property": "orbital make-up of the electronic states", "method": {"name": "r²SCAN+rVV10, with Löwdin's projections of the states", "program": "our DFT code", "known_error": "In our tests on 61 crystals, our DFT code and VASP agreed within 0.05 eV on a centre and 1 point on a share nine times in ten, but another choice of orbitals often changes a share by 10 to 60% of itself, and typically moves a centre by 0.1 eV, or by 0.3 for an early metal's d and 0.7 for a metal's p."}, "notes": ["Our DFT code projects the states on free atoms' orbitals, made orthogonal by Löwdin's method, and our own script averages over energy, so counts and shares are approximate.", "A shell's centre is the mean energy of the middle 80% of its filled states, over all its element's atoms, and its marks are the means around their 10% and 90% points. Its count includes its share of the bonds, so a formally empty shell has one too.", "In our tests against measurement (in arXiv:1505.05245 and arXiv:2007.11150), r²SCAN put the d states of Zn and Cd 1.6 to 3.2 eV too high.", "Energies are from the valence-band top, and states are counted down to −12 eV, or −17 for Cd 4d. A shell may have gaps between its marks, so its centre is a mean and needn't be a level. Weight in a distant band can pull a mark far out, and the centre too.", "The shares of the highest filled and the lowest empty state are means over any states that are degenerate with them. Those within 0.3 eV can differ, since a flatter band nearby can outweigh that state.", "The remaining notes are on the crystal's structure and ground state.", "The gap in r²SCAN+rVV10 is typically 20 to 30% too narrow, by our tests."], "caution": "Some of these results are doubtful; see the notes after them.", "structure": {"cell": {"a": 9.156, "b": 7.364, "c": 9.291, "beta": 115.18}, "sites": [["N", "2a", 0.0345, 0, 0.1652], ["N", "2a", 0.2645, 0.1473, 0.461], ["H", "2a", 0.0776, 0.5065, 0.931], ["H", "2a", 0.062, 0.6108, 0.6862], ["H", "2a", 0.0636, 0.371, 0.6947], ["H", "2a", 0.0865, 0.8771, 0.1562], ["H", "2a", 0.0669, 0.2808, 0.1597], ["H", "2a", 0.1475, 0.9821, 0.5645], ["H", "2a", 0.1362, 0.5478, 0.3531], ["H", "2a", 0.219, 0.551, 0.5381], ["H", "2a", 0.1616, 0.1502, 0.0622], ["H", "2a", 0.2076, 0.2676, 0.4688], ["H", "2a", 0.2385, 0.8658, 0.4561], ["H", "2a", 0.3764, 0.1402, 0.5589], ["H", "2a", 0.3678, 0.0401, 0.3168], ["H", "2a", 0.3621, 0.2801, 0.3214], ["Cd", "2a", 0.5014, 0.905, 0.0077], ["C", "2a", 0.0082, 0.9915, 0.3128], ["C", "2a", 0.137, 0.1582, 0.1668], ["C", "2a", 0.1673, 0.9844, 0.4573], ["C", "2a", 0.2942, 0.1568, 0.3156], ["O", "2a", 0.1348, 0.4903, 0.4479], ["O", "2a", 0.1387, 0.6482, 0.1802], ["O", "2a", 0.2952, 0.4915, 0.0678], ["O", "2a", 0.3294, 0.8173, 0.1191], ["O", "2a", 0.4237, 0.6024, 0.3408], ["S", "2a", 0.3015, 0.6405, 0.1795], ["Cl", "2a", 0.2974, 0.1499, 0.8364], ["Cl", "2a", 0.3822, 0.6636, 0.7777]], "relaxed_in": "r²SCAN+rVV10", "starting_structure": "a measured one from the Crystallography Open Database"}, "values": {"filled_shells": {"N 2p": {"electrons_per_atom": 3.7, "centre_eV": -6.76, "lower_mark_eV": -10.2, "upper_mark_eV": -2.7}, "H 1s": {"electrons_per_atom": 0.6, "centre_eV": -5.51, "lower_mark_eV": -9.6, "upper_mark_eV": -2.9}, "Cd 4d": {"electrons_per_atom": 10.0, "centre_eV": -6.06, "lower_mark_eV": -6.6, "upper_mark_eV": -4.9}, "C 2p": {"electrons_per_atom": 2.9, "centre_eV": -4.82, "lower_mark_eV": -8.5, "upper_mark_eV": -2.7}, "O 2p": {"electrons_per_atom": 4.9, "centre_eV": -2.7, "lower_mark_eV": -6.8, "upper_mark_eV": -0.2}, "S 3p": {"electrons_per_atom": 1.2, "centre_eV": -5.71, "lower_mark_eV": -7.0, "upper_mark_eV": -3.6}, "Cl 3p": {"electrons_per_atom": 5.7, "centre_eV": -1.0, "lower_mark_eV": -2.8, "upper_mark_eV": -0.2}}, "shares_within_0.3_eV_of_the_valence_band_top_percent": {"O 2p": 65, "Cl 3p": 30, "Cd 4d": 3, "C 2p": 1, "N 2p": 1, "the rest": 1}, "shares_within_0.3_eV_of_the_conduction_band_bottom_percent": {"H 1s": 12, "Cl 3p": 10, "O 2p": 4, "C 2p": 2, "the rest": 72}, "shares_of_the_highest_filled_state_percent": {"Cl 3p": 87, "Cd 4d": 6, "O 2p": 6, "C 2p": 1}, "shares_of_the_lowest_empty_state_percent": {"H 1s": 16, "Cl 3p": 8, "O 2p": 3, "C 2p": 3, "the rest": 70}}, "ground_state": {"method": "r²SCAN+rVV10", "program": "our DFT code", "energy_above_hull_meV_per_atom": 116, "magnetic_order": "none"}, "notes_on_the_results": {"notes": ["What a shell has below the lowest energy that is counted, as in the 2s bands of N, O and F, is left out, so its count can be short. That limit may run through a band here, so the marks and centres of N 2p may depend on it.", "The rest of the states lies in shells that aren't named, such as most elements' outer s, or in no orbital, as between the atoms. At the conduction-band bottom it is so large that the named shells are a poor description. Most metals' empty p shells aren't projected on, so their neighbours' counts and shares take in part of that weight."]}, "run_times": {"this_property": ["Our DFT code, r²SCAN+rVV10 single point with density of states (58 atoms, 36 k-points, 392-point k-mesh for the density of states): 3.0 min on 16 vCPUs (AMD EPYC)."]}}